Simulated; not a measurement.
{"formula": "HfAu", "space_group": "P4/nmm", "property": "relaxed structure and ground state", "method": {"name": "PBE", "program": "VASP 6.6.1", "in_general": "The crystal is relaxed with density functional theory in VASP, a plane-wave PAW code, using PBE, a GGA functional, with spin. DFT starts from a learned potential's guess (PET-MAD or PET-OMat) where that lies near the starting structure, and from the starting structure too where the guess goes far. A few collinear magnetic orders are tried wherever a moment survives, and the relaxation keeps the starting symmetry unless such an order lowers it. All this is at 0 K, for perfectly ordered crystals, without zero-point energy, spin–orbit coupling, a Hubbard U or long-range dispersion forces. VASP gives the energies, forces and stresses, and our own optimiser moves the atoms and the cell, with the stress corrected for the finite cutoff."}, "structure": {"origin_choice": 2, "cell": {"a": 3.51, "c": 6.367}, "sites": [["Hf", "2c", 0.25, 0.25, 0.1476], ["Au", "2c", 0.25, 0.25, 0.629]], "relaxed_in": "PBE", "starting_structure": "a calculated one from the Materials Project", "before_relaxation": {"space_group": "P4/nmm", "origin_choice": 2, "cell": {"a": 3.484, "c": 6.321}, "sites": [["Hf", "2c", 0.25, 0.25, 0.1484], ["Au", "2c", 0.25, 0.25, 0.6286]]}}, "values": {"volume_Å3_per_atom": 19.61, "density_g_per_cm3": 15.9, "formation_energy_eV_per_atom": -0.55, "band_gap_eV": 0.0, "magnetic_order": "none"}, "notes_on_the_results": {"notes": ["Relaxed HfAu: space group P4/nmm, 4 atoms in the primitive cell, 19.61 Å³ per atom, 15.90 g/cm³", "Neighbours: Hf has 6 Au (4 at 2.86, 1 at 3.07 and 1 at 3.30 Å) and 8 Hf (4 at 3.11 and 4 at 3.51 Å). Au has 6 Hf (4 at 2.86, 1 at 3.07 and 1 at 3.30 Å) and 4 Au at 2.98 Å.", "Formation energy: −0.550 eV per atom, from hcp Hf (space group P6_3/mmc) and fcc Au (space group Fm-3m).", "Magnetism: no moments. No lower state came from starting with parallel spins.", "Band gap (PBE): none, so it is a metal. The density of states at the Fermi level, averaged over about 0.1 eV, is 0.50 per eV per atom."]}, "run_times": {"this_calculation": ["VASP, PBE single point, 3 runs (4 atoms, light settings): from 15 s (294 k-points) to 30 s (294 k-points, spin-polarised) on 16 vCPUs, summing to 65 s.", "The learned potential PET-OMat, finite-difference Hessian to precondition DFT's relaxation, 2 runs (4 atoms): 8 to 9 s each on 4 vCPUs (Intel Xeon).", "VASP, PBE relaxation, 2 runs (4 atoms, 2 steps): 38 s (294 k-points) and 64 s (1,440 k-points) on 16 vCPUs.", "VASP, PBE single point with band energies (4 atoms, 576 k-points, bands at 160 k-points): 45 s on 16 vCPUs (AMD EPYC).", "Together these used 58 vCPU-minutes."]}}